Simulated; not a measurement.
{"formula": "La2Fe2O3S2", "space_group": "I4/mmm", "property": "magnetic ordering temperature, exchange couplings and magnons", "method": {"name": "r²SCAN fit to collinear orders' energies, with a classical Monte Carlo", "program": "The DFT code and UppASD 6.0.2", "known_error": "On insulators in our tests, it came within a quarter of the measured ordering temperature for 8 of 17, and was mostly too high."}, "notes": ["Those differ slightly, which adds to the error of any difference between the runs, and can by itself fail a check.", "The couplings are from the energies of collinear orders, with the relaxed crystal held. 13 runs were made, in cells of up to 36 atoms. The k-meshes have 45 to 147 points.", "The Curie–Weiss temperature is much rougher than an ordering temperature, and can have the wrong sign where couplings compete.", "A coupling's neighbours are the number of such pairs that an atom of its first site has, on average.", "With the same couplings, quantum spins S would have mean-field and Curie–Weiss temperatures (S + 1)/S times as large as these classical ones.", "For Cr, Mn, Fe and Ni, r²SCAN's couplings are about 1.2 to 2.2 times too strong (judging by Alaei et al., arXiv:2504.15764). Classical spins order too low, which partly hides that in the temperature.", "The remaining notes are on the crystal's structure and ground state.", "r²SCAN can choose the wrong magnetic order, or give one to a crystal that really has none.", "r²SCAN puts the magnetic metals Cr, Fe and Co too low in energy beside many of their compounds, so this crystal's energy above the hull may be too high."], "caution": "Some of these results are doubtful; see the notes after them.", "structure": {"cell": {"a": 4.027, "c": 18.016}, "sites": [["La", "4e", 0, 0, 0.1809], ["Fe", "4c", 0, 0.5, 0], ["O", "2a", 0, 0, 0], ["O", "4d", 0, 0.5, 0.25], ["S", "4e", 0, 0, 0.408]], "relaxed_in": "r²SCAN", "starting_structure": "a calculated one from the Open Quantum Materials Database"}, "values": {"neel_temperature_K": 121, "mean_field_temperature_K": 303, "curie_weiss_temperature_K": -106, "model_keeps_the_order": true, "magnon_bandwidth_meV": 53, "fastest_magnon_speed_km_per_s": 15, "mean_spins_with_what_they_induce_μB": {"Fe": 4.0}, "chief_couplings": [{"pair": "Fe–Fe", "distance_Å": 2.85, "neighbours": 4, "spins": "half opposed", "J_meV": -1.4}, {"pair": "Fe–Fe", "distance_Å": 4.03, "neighbours": 2, "spins": "opposed", "J_meV": -25.1}, {"pair": "Fe–Fe", "distance_Å": 4.03, "neighbours": 2, "spins": "parallel", "J_meV": 14.1}]}, "ground_state": {"method": "r²SCAN", "program": "dft", "energy_above_hull_meV_per_atom": 30, "magnetic_order": "antiferromagnetic"}, "notes_on_the_results": {"notes": ["They are fitted to E = −Σ J e·e over pairs of unit vectors, so a positive J favours parallel spins. There are 5 couplings, out to 9.0 Å, which take in those of longer bonds. Of the couplings, 2 are too small to tell from none, and taken as none. The fit has no separate term for one bond within that reach. The fit misses the energies by 1.5 meV per spin, where those energies span 64 meV per spin. So large a misfit could hide weak couplings that matter, so the results are rough.", "All of one atom's couplings add up to: Fe +78.4 meV. In such a sum each counts as positive where it favours this order. In the model, parallel spins lie 53 meV per spin above this order, with the structure held.", "In the model this order is stable against every small turn, so no spiral, canting or other order lies lower.", "In one direction its order has next to no stiffness, since its layers or chains are hardly coupled or since couplings cancel, and a lone layer or chain of such spins never quite orders. So the Monte Carlo's figure is only an estimate: the temperature at which the order spreads across the finite sample that was simulated, or across one of its layers. Whether and where the real crystal orders would depend on its anisotropy and on quantum fluctuations, which are left out.", "The magnons are from linear spin-wave theory without anisotropy. The lowest branch's long waves travel at up to 11 km/s. Another branch, with little or no gap, reaches 15 km/s, by the same theory in our own scripts. The second is taken as the magnons' speed.", "The remaining notes are on the crystal's structure and ground state.", "Without a U, the gap in r²SCAN of a compound with moments on an open d shell can be several times too narrow."]}, "run_times": {"this_property": ["r²SCAN single point, 2 runs (spin-polarised): 15 s (18 atoms, 80 k-points) and 21 s (36 atoms, 45 k-points) on 16 vCPUs (AMD EPYC).", "r²SCAN single point, 7 runs (spin-polarised): from 9 s (9 atoms, 147 k-points) to 15 s (18 atoms, 64 k-points) on 4 vCPUs (AMD EPYC), summing to 89 s.", "r²SCAN single point, 3 runs (spin-polarised): from 22 s (18 atoms, 80 k-points) to 41 s (36 atoms, 45 k-points) on 16 vCPUs (AMD EPYC), summing to 88 s.", "r²SCAN single point (9 atoms, 147 k-points, spin-polarised): 10 s on 4 vCPUs (AMD EPYC).", "UppASD, classical Heisenberg Monte Carlo temperature scan with the model's ground state and spin waves (8 spins and 32 couplings per cell, supercells of some thousands of spins): 71 s on 16 vCPUs (AMD EPYC).", "Together these used 59 vCPU-minutes."]}}